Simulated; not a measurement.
{"formula": "La2NiRh", "space_group": "Amm2", "property": "relaxed structure and formation energy", "method": {"name": "r²SCAN", "program": "dft", "known_error": "On alloys and other crystals with few anions or none in our tests, it missed measured formation enthalpies by 0.05 eV per atom and volumes by 1.5% on average. Its competing phases and elements may have used one too. Put on one zero, their energies agreed within 0.13 meV per atom in nine of ten, but about one magnetic run in fifty ended in another state."}, "notes": ["A learned potential took the relaxation's first steps, and DFT finished it. No distortion of lower symmetry was looked for, except any that an order of spins or orbitals brings, so the crystal may be unstable against one.", "The hull is built from a list of measured and predicted phases of these elements, in the same method. Most of those were relaxed by a learned potential and then loosely by DFT, which in a few left the potential's cell as it was.", "In our tests the cohesive energies of 22 transition metals missed by 0.4 eV per atom on average, and a compound carries its elements' errors in proportion.", "The states at the Fermi level are averaged over about 0.1 eV.", "A label such as La1 counts that element's sites, in the structure's order.", "The formation energy is relative to double hcp La, ferromagnetic fcc Ni and fcc Rh."], "values": {"formation_energy_eV_per_atom": -0.53, "energy_above_hull_meV_per_atom": 12, "cohesive_energy_eV_per_atom": 5.02, "band_gap_eV": 0.0, "states_at_fermi_level_per_eV_per_atom": 0.58, "unenhanced_sommerfeld_coefficient_mJ_per_K2_per_mol_of_atoms": 1.37, "density_g_per_cm3": 7.86, "volume_Å3_per_atom": 23.22, "magnetic_order": "none", "dimensions_of_bonding": 3, "is_polar": true, "nearest_neighbours_Å": {"Ni–Rh": 2.79, "La–Rh": 2.93, "La–Ni": 2.94}, "neighbours": {"La1": "4 Rh at 2.93 Å, 3 Ni (2 at 3.13 and 1 at 3.20 Å) and 8 La (2 at 3.70, 4 at 3.86 and 2 at 3.94 Å)", "La2": "4 Ni at 2.94 Å, 3 Rh at 3.16 Å and 8 La (2 at 3.70, 4 at 3.86 and 2 at 3.94 Å)", "Ni": "2 Rh at 2.79 Å and 7 La (4 at 2.94, 2 at 3.13 and 1 at 3.20 Å)", "Rh": "2 Ni at 2.79 Å and 7 La (4 at 2.93 and 3 at 3.16 Å)"}, "shortest_distances_of_other_pairs_Å": {"Ni–Ni": 3.94, "Rh–Rh": 3.94}, "lowest_mixture_of_other_formulas": [{"formula": "La4Rh3", "space_group": "I-43d", "share_of_atoms": 0.583, "formation_energy_eV_per_atom": -0.736, "structure_is_from": "the Materials Project"}, {"formula": "La7Ni16", "space_group": "I-42m", "share_of_atoms": 0.213, "formation_energy_eV_per_atom": -0.278, "structure_is_from": "the Materials Project"}, {"formula": "LaNi", "space_group": "Cmcm", "share_of_atoms": 0.204, "formation_energy_eV_per_atom": -0.264, "structure_is_from": "the Materials Project"}], "energy_above_that_mixture_meV_per_atom": 12}, "structure": {"cell": {"a": 4.184, "b": 3.945, "c": 11.254}, "sites": [["La", "2a", 0, 0, 0], ["La", "2b", 0.5, 0, 0.2707], ["Ni", "2a", 0, 0, 0.7158], ["Rh", "2b", 0.5, 0, 0.5518]], "relaxed_in": "r²SCAN", "before_relaxation": {"source": "a calculated one from the Open Quantum Materials Database", "space_group": "Amm2", "cell": {"a": 4.334, "b": 3.912, "c": 10.968}, "sites": [["La", "2a", 0, 0, 0], ["La", "2b", 0.5, 0, 0.2729], ["Ni", "2a", 0, 0, 0.717], ["Rh", "2b", 0.5, 0, 0.5494]]}}, "notes_on_the_results": {"notes": ["Another structure of this formula, one from Alexandria in space group P2_1/m, lies 3 meV per atom below the crystal, which counts as a tie, and has nearly the same volume.", "The relaxed crystal is itself among the listed phases, one from OQMD.", "No lower state came from starting with parallel spins."]}, "run_times": {"relaxation_and_ground_state": ["The learned potential PET-OMat, first guess at the structure, which DFT may not use (4 atoms): 15 s on 4 vCPUs (Intel Xeon).", "r²SCAN single point, 4 runs (4 atoms): from 6 s (420 k-points, light settings) to 23 s (420 k-points, spin-polarised, light settings) on 4 vCPUs, summing to 47 s.", "r²SCAN relaxation (4 atoms, 400 k-points, 6 steps): 10 s on 16 vCPUs (AMD EPYC).", "r²SCAN relaxation (4 atoms, 2,304 k-points, 6 steps): 5 s on one H100 GPU.", "r²SCAN single point with band energies (4 atoms, 480 k-points, bands at 358 k-points): 7 s on 16 vCPUs (AMD EPYC).", "Together these used 8.7 vCPU-minutes and 5 s of an H100."]}}